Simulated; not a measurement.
{"formula": "AlN", "crystal": "AlN", "space_group": "P6_3mc", "property": "how much a point defect lowers the lattice thermal conductivity", "of": {"defect": "H between the atoms", "charge": -1, "unpaired_electrons": 0, "masses_amu": {"H": 1.0}, "1e20_per_cm3_as_percent_of_the_atoms": 0.1}, "series": ["Defects between the atoms in AlN, at a charge of −1, as scatterers of heat", "H between the atoms in AlN, at each charge, as a scatterer of heat", "H between the atoms in different crystals, at a charge of −1, as a scatterer of heat"], "method": {"programs": "VASP 6.6.1 for the forces, phono3py 4.13 for three-phonon scattering and the Boltzmann equation, FourPhonon 1.3 for four-phonon scattering, and our own scripts for the sum over the three lowest branches, isotope scattering (by Tamura's formula), relaxations, force constants and T-matrix", "steps": ["The defect's spin and starting structure were taken from a separate search of ours in VASP, among several structures. By that search's energies in r²SCAN, set against HSE06's band edges, this is its stable charge for Fermi levels from 3.25 to 5.6 eV above the valence-band top, in a gap of 5.6 eV.", "It was relaxed in r²SCAN in supercells of 72 and 192 sites, and from r²SCAN's structure in HSE06 and in PBEsol in 72, each at that method's own lattice constants, in a uniform background charge. Since one k-point can distort a defect in the small supercell, r²SCAN relaxed it there with 3 symmetric ones, and the force that one alone then leaves was taken out of the other two methods' relaxations. Its distances and stretching constants are given for the large supercell in r²SCAN, and for the small one in the other two.", "In each of those, force constants were calculated for the guest and its first neighbours, and for any far-moved or spin-bearing atoms and their neighbours, by moves of ±0.02 Å, with symmetry used for equivalent atoms. In r²SCAN's small supercell that was done for the nearest 13 atoms, out to about the second neighbours, and every method takes the outer ones' part from there. HSE06 and PBEsol take the change from the small supercell to the large one from r²SCAN. Further out, to about 9 Å, the change in the force constants comes from the defect's strain and the pure crystal's third-order constants.", "Each phonon's rate of scattering is the T-matrix's, which holds to all orders for one defect in an endless crystal (after Mingo and others, 2010). It's averaged over the defect's orientations, multiplied by the concentration, and added to the phonon's other rates. A rate that is given for a frequency is a weighted mean over the phonons within about 12% of it, each scaled to it as the fourth power (or within about 20% and as the square, for the pure crystal's). So near a sharp resonance it can be far from the rate at that very frequency. Mass and bonds interfere, so their separate parts don't add up to the whole. A resonance here is a frequency at which one scattering channel's phase shift rises through an odd multiple of π/2, where that channel scatters as strongly as it can. It may be sharp or very broad, and is counted only if the shift goes on by at least 0.1π before it falls back. The shifts are found with the crystal's spectrum smoothed over about 0.2% of its highest frequency, so a resonance that needs a sharper feature of that spectrum, such as a flat band's edge, isn't counted. In 200 tests on coarser grids of frequencies and wavevectors, 96% gave the same result within 3%. In the others the lowest resonance moved by up to 60%, or was found on only one grid.", "The pure crystal was relaxed in each method, at 0 K and with no thermal expansion. HSE06's was relaxed in r²SCAN with the hybrid's change in the forces and stress added, as found in a supercell of 72 atoms.", "Its harmonic force constants come from moving each atom by ±0.02 Å, in r²SCAN in a supercell of 192 atoms. HSE06's and PBEsol's are those, plus the method's own difference from r²SCAN in 72 atoms. Each supercell has one k-point, away from Γ, and a cutoff of 420 eV. The dipoles' long-range part has VASP's Born charges in PBEsol, and the electronic permittivity in r²SCAN from our DFT code. It's multiplied by 1.01 in HSE06 and 0.92 in PBEsol, as fitted to their distant force constants.", "Its third- and fourth-order constants were fitted to the forces in small, randomly shaken supercells, in r²SCAN and in PBEsol. HSE06 has no fit of its own. It takes r²SCAN's, with the third order multiplied by 0.99, the ratio of the two methods' cubic forces in one shaken supercell.", "The conductivity is the lattice's alone, with three-phonon, four-phonon and natural isotope scattering, and is a mean over directions unless one is named. Relaxation times were summed over a mesh of 10,625 wavevectors, except in the three lowest branches, which our own script summed over 6,000 distinct ones that crowd towards Γ. There the three- and four-phonon rates are interpolated, with the three-phonon ones near Γ calculated on meshes two and four times as fine. For longer waves than were calculated, both are taken to fall as the square of the frequency. What the full solution of the Boltzmann equation adds to the relaxation times' result was taken from a mesh of 2,025 wavevectors, and the tunnelling between branches was added."], "known_error": "This method missed our pass mark against measurements at 300 K. For 11 impurities that give few free carriers, r²SCAN's added thermal resistivity is typically off by a factor of 1.6, either way, where the mark was 1.5. The worst three are off by 2.5 to 3, and the conductivity itself typically by 22%. Of 21 pairs of their samples that differ clearly, 15 are in the right order. A twelfth impurity gave no result. No interstitial is in that check. It's much worse for dopants that give free carriers. For five in Si, 3C-SiC and GaN, the measured added resistivity is typically four times r²SCAN's, and can be far more, probably because the carriers' own scattering is left out. So these values aren't those of a crystal with that many free carriers. The change in the force constants is cut off beyond the nearest atoms, in every method alike. Against r²SCAN's own forces for a frozen sound wave, on ten dopants, that put the bonds' part of the scattering off by about 10% in the middle of the acoustic band, and by a typical factor of 1.5 (2.7 at worst) at the lowest frequencies tested, either way. Against published calculations of 12 defects, r²SCAN's added resistivity is within 40% for nine. For three shallow dopants it's about two to four times smaller than theirs, which we haven't explained."}, "results": {"r²SCAN": {"mean_conductivity_at_300_K_without_free_carriers_W_per_m_K": {"pure": 339, "1e17 per cm³": 339, "1e18 per cm³": 338, "1e19 per cm³": 328, "1e20 per cm³": 261, "1e21 per cm³": 122}, "defects_per_cm3_that_lower_it_by": {"a tenth": 3.3e+19, "half": 4.5e+20}, "with_1e20_defects_per_cm3": {"fall_at_300_K_percent": 23, "added_thermal_resistivity_at_300_K_m_K_per_kW": 0.88, "conductivity_at_300_K_with_part_of_the_scattering_W_per_m_K": {"the change of the bonds alone, as if the guest had no mass": 262}, "other_conductivities_W_per_m_K": {"across c, at 300 K": {"pure": 347, "with_defects": 264}, "along c, at 300 K": {"pure": 324, "with_defects": 255}, "at 200 K": {"pure": 724, "with_defects": 459}, "at 400 K": {"pure": 219, "with_defects": 182}, "at 600 K": {"pure": 129, "with_defects": 115}, "with boundaries that limit free paths to 20 nm, at 300 K": {"pure": 36.8, "with_defects": 33.2}, "with boundaries that limit free paths to 100 nm, at 300 K": {"pure": 103, "with_defects": 83.0}, "with boundaries that limit free paths to 1000 nm, at 300 K": {"pure": 227, "with_defects": 170}}, "below_which_half_of_the_heat_is_carried_by_relaxation_times_at_300_K": {"frequency_THz": {"pure": 5.4}, "free_path_nm": {"pure": 280}}, "mean_scattering_rates_of_phonons_at_300_K_per_ns": {"2 THz": {"by_the_defects": 0.15, "by_their_bonds_alone": 0.15, "in_the_pure_crystal": 3.2}, "3 THz": {"by_the_defects": 0.73, "by_their_bonds_alone": 0.73, "in_the_pure_crystal": 7.0}, "4 THz": {"by_the_defects": 2.1, "by_their_bonds_alone": 2.1, "in_the_pure_crystal": 13}, "6 THz": {"by_the_defects": 9.0, "by_their_bonds_alone": 8.9, "in_the_pure_crystal": 32}, "8 THz": {"by_the_defects": 42, "by_their_bonds_alone": 42, "in_the_pure_crystal": 63}, "12 THz": {"by_the_defects": 35, "by_their_bonds_alone": 35, "in_the_pure_crystal": 150}}}, "lowest_resonance": "none up to 13 THz, below which over 90% of the pure crystal's heat is carried", "the_guest's_neighbours": [{"to": "3 Al", "distance_Å": 1.75, "stretching_constant_eV_per_Å2": 2.4}, {"to": "3 N", "distance_Å": 2.27, "stretching_constant_eV_per_Å2": 3.7}, {"to": "3 N", "distance_Å": 2.28, "stretching_constant_eV_per_Å2": 2.9}], "principal_stiffnesses_against_moving_that_atom_alone_eV_per_Å2": {"H": [6.8, 10.5, 10.5]}}, "HSE06": {"mean_conductivity_at_300_K_without_free_carriers_W_per_m_K": {"pure": 334, "1e17 per cm³": 334, "1e18 per cm³": 333, "1e19 per cm³": 323, "1e20 per cm³": 257, "1e21 per cm³": 119}, "defects_per_cm3_that_lower_it_by": {"a tenth": 3.3e+19, "half": 4.4e+20}, "with_1e20_defects_per_cm3": {"fall_at_300_K_percent": 23, "added_thermal_resistivity_at_300_K_m_K_per_kW": 0.9, "conductivity_at_300_K_with_part_of_the_scattering_W_per_m_K": {"the change of the bonds alone, as if the guest had no mass": 257}, "other_conductivities_W_per_m_K": {"across c, at 300 K": {"pure": 342, "with_defects": 259}, "along c, at 300 K": {"pure": 320, "with_defects": 252}, "at 200 K": {"pure": 712, "with_defects": 448}, "at 400 K": {"pure": 216, "with_defects": 180}, "at 600 K": {"pure": 127, "with_defects": 113}, "with boundaries that limit free paths to 20 nm, at 300 K": {"pure": 36.8, "with_defects": 33.1}, "with boundaries that limit free paths to 100 nm, at 300 K": {"pure": 102, "with_defects": 82.1}, "with boundaries that limit free paths to 1000 nm, at 300 K": {"pure": 224, "with_defects": 167}}, "below_which_half_of_the_heat_is_carried_by_relaxation_times_at_300_K": {"frequency_THz": {"pure": 5.3}, "free_path_nm": {"pure": 280}}, "mean_scattering_rates_of_phonons_at_300_K_per_ns": {"2 THz": {"in_the_pure_crystal": 3.3}, "3 THz": {"in_the_pure_crystal": 7.1}, "4 THz": {"in_the_pure_crystal": 14}, "6 THz": {"in_the_pure_crystal": 32}, "8 THz": {"in_the_pure_crystal": 65}, "12 THz": {"in_the_pure_crystal": 150}}}, "lowest_resonance": "none up to 13 THz, below which over 90% of the pure crystal's heat is carried", "the_guest's_neighbours": [{"to": "3 Al", "distance_Å": 1.76, "stretching_constant_eV_per_Å2": 2.2}, {"to": "3 N", "distance_Å": 2.27, "stretching_constant_eV_per_Å2": 3.0}, {"to": "3 N", "distance_Å": 2.27, "stretching_constant_eV_per_Å2": 3.7}], "principal_stiffnesses_against_moving_that_atom_alone_eV_per_Å2": {"H": [6.7, 10.3, 10.3]}}, "PBEsol": {"mean_conductivity_at_300_K_without_free_carriers_W_per_m_K": {"pure": 308, "1e17 per cm³": 308, "1e18 per cm³": 307, "1e19 per cm³": 297, "1e20 per cm³": 235, "1e21 per cm³": 107}, "defects_per_cm3_that_lower_it_by": {"a tenth": 3.2e+19, "half": 4.2e+20}, "with_1e20_defects_per_cm3": {"fall_at_300_K_percent": 24, "added_thermal_resistivity_at_300_K_m_K_per_kW": 1.0, "conductivity_at_300_K_with_part_of_the_scattering_W_per_m_K": {"the change of the bonds alone, as if the guest had no mass": 236}, "other_conductivities_W_per_m_K": {"across c, at 300 K": {"pure": 314, "with_defects": 237}, "along c, at 300 K": {"pure": 297, "with_defects": 232}, "at 200 K": {"pure": 644, "with_defects": 401}, "at 400 K": {"pure": 201, "with_defects": 166}, "at 600 K": {"pure": 118, "with_defects": 105}, "with boundaries that limit free paths to 20 nm, at 300 K": {"pure": 35.5, "with_defects": 32.0}, "with boundaries that limit free paths to 100 nm, at 300 K": {"pure": 97.6, "with_defects": 78.8}, "with boundaries that limit free paths to 1000 nm, at 300 K": {"pure": 211, "with_defects": 158}}, "below_which_half_of_the_heat_is_carried_by_relaxation_times_at_300_K": {"frequency_THz": {"pure": 5.2}, "free_path_nm": {"pure": 260}}, "mean_scattering_rates_of_phonons_at_300_K_per_ns": {"2 THz": {"by_the_defects": 0.21, "by_their_bonds_alone": 0.21, "in_the_pure_crystal": 3.7}, "3 THz": {"by_the_defects": 0.96, "by_their_bonds_alone": 0.96, "in_the_pure_crystal": 7.8}, "4 THz": {"by_the_defects": 2.7, "by_their_bonds_alone": 2.7, "in_the_pure_crystal": 15}, "6 THz": {"by_the_defects": 13, "by_their_bonds_alone": 12}, "8 THz": {"by_the_defects": 48, "by_their_bonds_alone": 48, "in_the_pure_crystal": 70}, "12 THz": {"by_the_defects": 37, "by_their_bonds_alone": 37, "in_the_pure_crystal": 180}}}, "lowest_resonance": "none up to 12 THz, below which over 90% of the pure crystal's heat is carried", "the_guest's_neighbours": [{"to": "3 Al", "distance_Å": 1.77, "stretching_constant_eV_per_Å2": 2.3}, {"to": "3 N", "distance_Å": 2.26, "stretching_constant_eV_per_Å2": 2.7}, {"to": "3 N", "distance_Å": 2.28, "stretching_constant_eV_per_Å2": 3.2}], "principal_stiffnesses_against_moving_that_atom_alone_eV_per_Å2": {"H": [6.2, 9.6, 9.6]}}}, "structure": {"host": {"cell_in_Å": {"r²SCAN": {"a": 3.105, "c": 4.976}, "HSE06": {"a": 3.104, "c": 4.975}, "PBEsol": {"a": 3.113, "c": 4.982}}, "sites_in_r²SCAN": [["Al", "2b", 0.3333, 0.6667, 0.0017], ["N", "2b", 0.3333, 0.6667, 0.3833]], "starting_structure": "a measured one from the Crystallography Open Database"}, "the_guest's_place_in_r²SCAN_as_fractions_of_the_cell": [0.0, 0.0, 0.623], "nearby_atoms_in_r²SCAN_in_Å_from_the_guest_with_x_along_a_and_y_in_the_plane_of_a_and_b": [["H", 0.0, 0.0, 0.0], ["Al", 1.43, 0.83, -0.57], ["Al", -1.43, 0.83, -0.57], ["Al", 0.0, -1.65, -0.57], ["N", 0.0, 1.88, -1.27], ["N", 1.63, -0.94, -1.27], ["N", -1.63, -0.94, -1.27], ["N", 1.58, 0.91, 1.36], ["N", -1.58, 0.91, 1.36], ["N", 0.0, -1.83, 1.36], ["Al", 0.0, 1.79, 1.9], ["Al", 1.55, -0.89, 1.9], ["Al", -1.55, -0.89, 1.9]]}, "notes": {"on all the methods": ["These values are for this defect alone, spread at random, with no clusters or precipitates. The higher concentrations may be far more than the crystal can dissolve.", "A charged defect comes with free carriers or with other defects that balance its charge, and their own scattering is left out, as is any heat that carriers conduct. For a shallow dopant, the free carriers can scatter more than the dopant does.", "The charge's pull on the ions is included only within the supercell. In 16 tests in r²SCAN, carrying it on to 11 Å by Coulomb's law typically raised the added resistivity by about 10% (from −4 to +21%), so it's probably a little low here, unless other charges screen that pull. The rates at the lowest frequencies typically rose by half, and at most nearly threefold, while some others fell. In 56 more tests it moved the lowest resonance by over 10% in about a tenth, and at most by a factor of two.", "Spin–orbit coupling is left out.", "In r²SCAN, the added resistivity at 1e20 per cm³ changes by 1.4% without the finest mesh of wavevectors, by relaxation times, and by under 0.1% if the second neighbours' own force constants come from the strain alone.", "The pure crystal's own force constants and scattering rates were calculated once beforehand, in 203 core-hours, which the runs below leave out.", "VASP prints its BRMIX warning once in a charged cell's first, rough run, since that starts from neutral atoms' density. That one is harmless."]}, "run_times": ["r²SCAN relaxation in VASP, 2 runs (73 to 193 atoms): 346 to 828 s each on 32 vCPUs (AMD EPYC).", "r²SCAN relaxation in VASP (73 atoms): 54 s on 16 vCPUs (AMD EPYC).", "r²SCAN force constants in VASP (73 atoms): 717 s on 16 vCPUs (Intel Xeon).", "the change in the force constants, and the supercell's stability, 4 runs: 1 to 3 s each on 4 vCPUs (AMD EPYC).", "r²SCAN force constants in VASP, 2 runs (193 atoms): 1,536 to 1,790 s each on 32 vCPUs (AMD EPYC, Intel Xeon).", "the T-matrix, and the Boltzmann equation in phono3py, 3 runs: 251 to 444 s each on 16 vCPUs (AMD EPYC, Intel Xeon).", "the scattering's phase shifts, for any resonances, 3 runs: 44 to 66 s each on 16 vCPUs (AMD EPYC, Intel Xeon).", "HSE06 relaxation in VASP (73 atoms): 243 s on 16 vCPUs (AMD EPYC).", "HSE06 force constants in VASP (73 atoms): 1,961 s on 16 vCPUs (AMD EPYC).", "PBEsol relaxation in VASP (73 atoms): 67 s on 16 vCPUs (AMD EPYC).", "PBEsol force constants in VASP (73 atoms): 385 s on 16 vCPUs (AMD EPYC)."]}